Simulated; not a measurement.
{"material": "WIr on GaN(0001)", "family": "contacts to nitride semiconductors", "design": {"semiconductor": "GaN", "face": "(0001)", "contact": "WIr"}, "name": "WIr on GaN(0001)", "semiconductor": "GaN", "semiconductor_face": "(0001)", "contact": "WIr", "contact_structure": "relaxed from COD 1523681", "contact_space_group": "Pmma", "spin": "none, so any magnetic order is left out", "terminating_element": null, "segregated_element": null, "method": "Periodic cells of alternating semiconductor and contact, each with two interfaces and its own orientation of the contact, which takes the strain. The learned potential PET-MAD chose each cell's endings and arrangement. Our DFT code then relaxed all but the semiconductor's middle in r²SCAN (PAW, 480 eV). A barrier joins r²SCAN's Fermi level to the bulk's HSE06 band edges through the electrostatic potential in that middle, with spin–orbit coupling in the valence edge. It is the named face's, and the interface energy is the mean of that face's and the opposite one's. The interface energy is against the bulk semiconductor and the strained contact, whose strain energy is the learned potential's, at the chemical potentials given, which are in the middle of any range that is left free, and against the pure element for any added atoms. That with no reservoir has each cell at the potentials that favour it least, of those that the two crystals allow. A relaxation has settled once its forces are under 0.12 eV/Å and the next step promises under 0.03 eV, or once they are under 0.35 eV/Å and two steps have gained under 0.03 eV.", "check_against_measurements": {"summary": "This method failed its comparison with measurements on such contacts. Against published electron barriers of 13 contacts on GaN and AlN, it was 1.16 eV off (root mean square), though studies of n-type and p-type layers differ by more than that among themselves. Within one study, the difference between two contacts was 1.00 eV off, which is worse than the 0.42 eV of predicting none. AlGaN₂, BN, most compounds and interface energies are unchecked. That comparison came before the search was made to favour stoichiometric faces, and a rerun of most of its cases was still worse than predicting none. The calculated gaps of GaN and AlN are 3.15 and 5.61 eV, against a measured 3.43 (Liu et al., MRS Proceedings) and 6.02 (Physical Review B 82, 075208, 2010). So these values are this method's, and aren't known to be a real contact's.", "properties": {}}, "notes": ["on this polar face the barrier is rough, as the potential's slope in the semiconductor's middle is followed in a straight line to the face", "every interface is clean and at 0 K; the search lets the outer 3 to 4 Å of each crystal mix, which for a reactive metal can take up most or all of the contact, as that may be only 11 Å thick", "the search is short and can miss the lowest arrangement, and the barriers have no image lowering or band bending", "the k-mesh is shifted to leave out the zone's centre, so states at a band's very edge aren't sampled; a negative barrier means that the Fermi level lies in the band, and its size is rough", "VASP supplied the band edges' small steps from the k-mesh to the true extrema, and the spin–orbit shift", "in choosing the cells, any more or less N than a stoichiometric face has was priced at whichever end of the semiconductor's range of chemical potentials favours it least", "the search could add or remove outer atoms, so the element that meets the contact needn't be the one that usually ends this face"], "electron_barrier_eV": 1.45, "hole_barrier_eV": 1.71, "hse06_band_gap_eV": 3.15, "interface_energy_J_per_m2": 2.46, "interface_energy_with_no_reservoir_J_per_m2": 2.6, "values_are": "means over the cells", "cells_without_a_result": 0, "barrier_standard_error_eV": 0.19, "barrier_standard_error_is": "from the 0.27 eV by which such a contact's cells usually scatter", "chemical_potentials_against_the_elements_eV": {"Ga": -0.65, "N": -0.65, "W": -0.3, "Ir": -0.3}, "cells": [{"contact_face": "(100)", "contact_strains_percent": [-0.2, -0.9], "area_angstrom2": 26.4, "formula": "Ga27Ir12N27W12", "electron_barrier_eV": 1.62, "hole_barrier_eV": 1.54, "interface_energy_J_per_m2": 2.4, "rough_electron_barrier_at_the_opposite_face_eV": 0.76, "k_mesh": [6, 6, 1], "largest_force_eV_per_angstrom": 0.083, "relaxation_settled": true, "thickest_mixed_layer_angstrom": 0.0, "contact_atoms": 24, "contact_atoms_over_3.6_angstrom_from_the_semiconductors": 16, "structure_from_the_learned_potential": {"lattice_angstrom": [[0.0, 5.523, 0.0], [-4.783, -2.761, 0.0], [2.154, 2.609, 37.194]], "species": ["W", "Ir", "W", "Ir", "Ir", "Ir", "W", "W", "N", "N", "N", "Ga", "Ga", "Ga", "N", "N", "N", "Ga", "Ga", "Ga", "N", "N", "N", "Ga", "Ga", "Ga", "N", "N", "N", "Ga", "Ga", "Ga", "N", "N", "N", "Ga", "Ga", "Ga", "N", "N", "N", "Ga", "Ga", "Ga", "N", "N", "N", "Ga", "Ga", "Ga", "N", "N", "N", "Ga", "Ga", "Ga", "N", "N", "N", "Ga", "Ga", "Ga", "W", "Ir", "Ir", "W", "W", "W", "Ir", "Ir", "Ir", "Ir", "W", "W", "Ir", "Ir", "W", "W"], "cartesian_positions_angstrom": [[-0.669, 0.47, -15.098], [-3.007, -0.899, -15.015], [-0.658, 3.284, -15.054], [-3.03, 1.852, -14.974], [-0.009, 1.847, -12.988], [-4.737, 1.989, -12.828], [-2.223, 3.148, -12.764], [-2.487, 0.362, -12.711], [-3.102, 0.044, -10.738], [-1.663, 2.8, -10.718], [-4.78, 2.698, -10.672], [-0.001, 1.841, -10.143], [-3.193, 1.854, -10.005], [-1.571, 4.599, -9.997], [-4.778, -0.915, -8.169], [-3.183, 1.836, -8.075], [-1.595, -0.921, -8.07], [-4.779, -2.747, -7.458], [-1.581, 2.754, -7.453], [-3.198, -0.006, -7.452], [-3.192, -0.002, -5.51], [0.001, 0.007, -5.515], [-1.587, 2.757, -5.511], [0.002, 1.841, -4.856], [-1.592, -0.92, -4.867], [-3.188, 1.842, -4.866], [0.0, 1.841, -2.917], [-1.594, -0.92, -2.917], [-3.188, 1.841, -2.917], [-3.188, 0.0, -2.277], [0.0, 0.0, -2.277], [-1.594, 2.761, -2.277], [-3.188, 0.0, -0.32], [0.0, 0.0, -0.32], [-1.594, 2.761, -0.32], [0.0, 1.841, 0.32], [-1.594, -0.92, 0.32], [-3.188, 1.841, 0.32], [0.0, 1.841, 2.277], [-1.594, -0.92, 2.277], [-3.188, 1.841, 2.277], [-3.188, 0.0, 2.917], [0.0, 0.0, 2.917], [-1.594, 2.761, 2.917], [-3.189, -0.001, 4.869], [-0.0, -0.001, 4.872], [-1.596, 2.761, 4.873], [0.001, 1.841, 5.506], [-1.596, -0.919, 5.508], [-3.189, 1.838, 5.508], [-4.781, -0.919, 7.461], [-1.601, -0.918, 7.465], [-3.191, 1.835, 7.464], [-1.594, 2.761, 8.088], [-0.002, 0.002, 8.091], [-3.194, -0.002, 8.106], [-1.597, 2.751, 10.032], [-4.782, 2.752, 10.036], [-3.198, -0.018, 10.094], [-3.182, 1.832, 10.714], [-1.589, 4.58, 10.753], [-0.024, 1.816, 10.766], [-3.304, 0.353, 13.243], [-0.878, 1.71, 13.209], [-0.883, 4.464, 13.225], [-3.352, 3.087, 13.29], [-0.16, 3.079, 15.416], [-0.178, 0.331, 15.426], [-2.575, 1.708, 15.429], [-2.562, -1.048, 15.44], [-0.87, 1.707, 17.68], [-0.864, 4.468, 17.676], [-3.281, 3.096, 17.695], [-3.28, 0.332, 17.698], [-2.562, 1.708, 19.915], [-2.554, -1.049, 19.91], [-0.172, 3.086, 19.909], [-0.162, 0.321, 19.916]]}, "structure_relaxed_in_r2scan": {"lattice_angstrom": [[0.0, 5.523, 0.0], [-4.783, -2.761, 0.0], [2.143, 2.601, 37.175]], "species": ["W", "Ir", "W", "Ir", "Ir", "Ir", "W", "W", "N", "N", "N", "Ga", "Ga", "Ga", "N", "N", "N", "Ga", "Ga", "Ga", "N", "N", "N", "Ga", "Ga", "Ga", "N", "N", "N", "Ga", "Ga", "Ga", "N", "N", "N", "Ga", "Ga", "Ga", "N", "N", "N", "Ga", "Ga", "Ga", "N", "N", "N", "Ga", "Ga", "Ga", "N", "N", "N", "Ga", "Ga", "Ga", "N", "N", "N", "Ga", "Ga", "Ga", "W", "Ir", "Ir", "W", "W", "W", "Ir", "Ir", "Ir", "Ir", "W", "W", "Ir", "Ir", "W", "W"], "cartesian_positions_angstrom": [[-0.669, 0.479, -15.069], [-3.0, -0.881, -14.983], [-0.667, 3.278, -15.02], [-3.018, 1.862, -14.968], [0.03, 1.851, -12.969], [-4.712, 1.983, -12.83], [-2.21, 3.175, -12.772], [-2.466, 0.388, -12.703], [-3.119, 0.039, -10.736], [-1.658, 2.793, -10.722], [-4.792, 2.711, -10.664], [-0.007, 1.84, -10.136], [-3.206, 1.856, -10.016], [-1.576, 4.596, -10.006], [-4.783, -0.916, -8.159], [-3.187, 1.834, -8.074], [-1.601, -0.926, -8.07], [-4.784, -2.751, -7.463], [-1.586, 2.751, -7.454], [-3.201, -0.008, -7.453], [-3.194, -0.004, -5.507], [-0.001, 0.005, -5.514], [-1.59, 2.757, -5.508], [-0.001, 1.839, -4.858], [-1.594, -0.921, -4.869], [-3.19, 1.84, -4.868], [0.0, 1.841, -2.917], [-1.594, -0.92, -2.917], [-3.188, 1.841, -2.917], [-3.188, 0.0, -2.277], [0.0, 0.0, -2.277], [-1.594, 2.761, -2.277], [-3.188, 0.0, -0.32], [0.0, 0.0, -0.32], [-1.594, 2.761, -0.32], [0.0, 1.841, 0.32], [-1.594, -0.92, 0.32], [-3.188, 1.841, 0.32], [0.0, 1.841, 2.277], [-1.594, -0.92, 2.277], [-3.188, 1.841, 2.277], [-3.188, 0.0, 2.917], [0.0, 0.0, 2.917], [-1.594, 2.761, 2.917], [-3.188, 0.001, 4.864], [-0.0, 0.001, 4.869], [-1.594, 2.763, 4.869], [0.002, 1.844, 5.507], [-1.597, -0.917, 5.51], [-3.188, 1.84, 5.507], [-4.778, -0.914, 7.458], [-1.6, -0.913, 7.463], [-3.188, 1.838, 7.458], [-1.594, 2.763, 8.091], [0.003, 0.005, 8.094], [-3.192, 0.004, 8.114], [-1.598, 2.756, 10.032], [-4.775, 2.759, 10.034], [-3.193, -0.011, 10.098], [-3.181, 1.836, 10.722], [-1.581, 4.585, 10.742], [-0.022, 1.822, 10.762], [-3.305, 0.341, 13.273], [-0.885, 1.709, 13.187], [-0.871, 4.46, 13.199], [-3.342, 3.089, 13.318], [-0.169, 3.08, 15.418], [-0.19, 0.325, 15.394], [-2.569, 1.711, 15.43], [-2.556, -1.053, 15.442], [-0.884, 1.7, 17.664], [-0.877, 4.467, 17.662], [-3.29, 3.088, 17.688], [-3.287, 0.322, 17.705], [-2.553, 1.706, 19.932], [-2.558, -1.059, 19.926], [-0.168, 3.08, 19.888], [-0.165, 0.314, 19.934]]}}, {"contact_face": "(101)", "contact_strains_percent": [-0.2, -2.9], "area_angstrom2": 35.2, "formula": "Ga36Ir20N36W16", "electron_barrier_eV": 1.28, "hole_barrier_eV": 1.87, "interface_energy_J_per_m2": 2.53, "rough_electron_barrier_at_the_opposite_face_eV": 1.63, "k_mesh": [6, 4, 1], "largest_force_eV_per_angstrom": 0.103, "relaxation_settled": true, "thickest_mixed_layer_angstrom": 0.0, "contact_atoms": 36, "contact_atoms_over_3.6_angstrom_from_the_semiconductors": 28, "structure_from_the_learned_potential": {"lattice_angstrom": [[0.0, 5.523, 0.0], [-6.377, 0.0, 0.0], [-2.172, 0.283, 38.805]], "species": ["W", "W", "W", "W", "Ir", "Ir", "Ir", "Ir", "N", "N", "N", "N", "Ga", "Ga", "Ga", "Ga", "N", "N", "N", "N", "Ga", "Ga", "Ga", "Ga", "N", "N", "N", "N", "Ga", "Ga", "Ga", "Ga", "N", "N", "N", "N", "Ga", "Ga", "Ga", "Ga", "N", "N", "N", "N", "Ga", "Ga", "Ga", "Ga", "N", "N", "N", "N", "Ga", "Ga", "Ga", "Ga", "N", "N", "N", "N", "Ga", "Ga", "Ga", "Ga", "N", "N", "N", "N", "Ga", "Ga", "Ga", "Ga", "N", "N", "N", "N", "Ga", "Ga", "Ga", "Ga", "Ir", "Ir", "Ir", "Ir", "W", "W", "W", "W", "Ir", "Ir", "Ir", "Ir", "W", "W", "W", "W", "Ir", "Ir", "Ir", "Ir", "W", "W", "W", "W", "Ir", "Ir", "Ir", "Ir"], "cartesian_positions_angstrom": [[-5.327, 1.447, -14.483], [-5.326, 4.205, -14.484], [-2.59, 4.202, -14.053], [-2.587, 1.446, -14.054], [-0.581, 0.046, -12.856], [-0.816, 2.81, -12.825], [-4.253, 2.826, -12.555], [-4.048, 0.063, -12.52], [-0.064, 0.005, -10.773], [-1.486, 2.764, -10.773], [-3.271, 0.002, -10.592], [-4.723, 2.764, -10.574], [-1.639, 4.583, -10.108], [-6.338, 1.815, -10.062], [-3.086, 1.844, -10.051], [-4.866, 4.599, -9.993], [-1.602, 4.599, -8.132], [-6.364, 1.831, -8.106], [-3.152, 1.851, -8.096], [-4.813, 4.608, -8.064], [-3.19, 0.002, -7.472], [-4.768, 2.752, -7.464], [-1.572, 2.771, -7.456], [-0.028, 0.002, -7.445], [-3.189, -0.001, -5.517], [-4.777, 2.757, -5.512], [-0.007, 0.002, -5.501], [-1.587, 2.765, -5.508], [-4.783, 4.601, -4.872], [0.005, 1.844, -4.865], [-1.598, 4.604, -4.864], [-3.183, 1.84, -4.87], [-4.783, 4.602, -2.917], [0.0, 1.841, -2.917], [-1.594, 4.602, -2.917], [-3.188, 1.841, -2.917], [-3.188, 0.0, -2.277], [-4.783, 2.761, -2.277], [0.0, 0.0, -2.277], [-1.594, 2.761, -2.277], [-3.188, 0.0, -0.32], [-4.783, 2.761, -0.32], [0.0, 0.0, -0.32], [-1.594, 2.761, -0.32], [-4.783, 4.602, 0.32], [0.0, 1.841, 0.32], [-1.594, 4.602, 0.32], [-3.188, 1.841, 0.32], [-4.783, 4.602, 2.277], [0.0, 1.841, 2.277], [-1.594, 4.602, 2.277], [-3.188, 1.841, 2.277], [-3.188, 0.0, 2.917], [-4.783, 2.761, 2.917], [0.0, 0.0, 2.917], [-1.594, 2.761, 2.917], [-3.189, 0.0, 4.876], [-4.781, 2.758, 4.87], [-0.003, -0.001, 4.875], [-1.594, 2.761, 4.876], [-4.784, 4.598, 5.498], [0.003, 1.842, 5.503], [-1.596, 4.601, 5.512], [-3.188, 1.842, 5.508], [-4.79, 4.593, 7.45], [-6.368, 1.846, 7.462], [-3.188, 1.842, 7.473], [-1.601, 4.599, 7.479], [-1.584, 2.75, 8.087], [-3.214, 5.519, 8.08], [-6.368, 0.007, 8.08], [-4.781, 2.768, 8.113], [-6.371, 0.002, 10.02], [-3.253, 5.505, 10.041], [-4.754, 2.76, 10.071], [-1.549, 2.73, 10.083], [-1.594, 4.621, 10.587], [-3.192, 1.808, 10.715], [-4.833, 4.582, 10.839], [-6.302, 1.803, 10.849], [-2.002, 3.094, 12.703], [-2.0, 0.356, 12.795], [-5.523, 0.362, 13.134], [-5.578, 3.132, 13.141], [-3.579, 4.474, 14.267], [-3.631, 1.744, 14.285], [-0.842, 4.49, 14.768], [-0.877, 1.739, 14.765], [-5.28, 3.108, 15.994], [-5.289, 0.347, 15.989], [-2.597, 3.112, 16.434], [-2.601, 0.347, 16.423], [-0.619, 1.728, 17.611], [-0.621, 4.489, 17.614], [-4.321, 1.73, 18.124], [-4.323, 4.492, 18.122], [-2.343, 3.108, 19.286], [-2.342, 0.347, 19.282], [-6.033, 3.108, 19.767], [-6.033, 0.347, 19.767], [-4.05, 1.725, 20.937], [-4.049, 4.49, 20.936], [-1.385, 1.728, 21.44], [-1.384, 4.491, 21.44], [-5.776, 3.106, 22.606], [-5.788, 0.346, 22.608], [-3.065, 3.109, 23.07], [-3.076, 0.347, 23.082]]}, "structure_relaxed_in_r2scan": {"lattice_angstrom": [[0.0, 5.523, 0.0], [-6.377, 0.0, 0.0], [-2.186, 0.305, 38.82]], "species": ["W", "W", "W", "W", "Ir", "Ir", "Ir", "Ir", "N", "N", "N", "N", "Ga", "Ga", "Ga", "Ga", "N", "N", "N", "N", "Ga", "Ga", "Ga", "Ga", "N", "N", "N", "N", "Ga", "Ga", "Ga", "Ga", "N", "N", "N", "N", "Ga", "Ga", "Ga", "Ga", "N", "N", "N", "N", "Ga", "Ga", "Ga", "Ga", "N", "N", "N", "N", "Ga", "Ga", "Ga", "Ga", "N", "N", "N", "N", "Ga", "Ga", "Ga", "Ga", "N", "N", "N", "N", "Ga", "Ga", "Ga", "Ga", "N", "N", "N", "N", "Ga", "Ga", "Ga", "Ga", "Ir", "Ir", "Ir", "Ir", "W", "W", "W", "W", "Ir", "Ir", "Ir", "Ir", "W", "W", "W", "W", "Ir", "Ir", "Ir", "Ir", "W", "W", "W", "W", "Ir", "Ir", "Ir", "Ir"], "cartesian_positions_angstrom": [[-5.296, 1.418, -14.422], [-5.305, 4.213, -14.423], [-2.532, 4.181, -14.099], [-2.527, 1.447, -14.101], [-0.527, 0.047, -12.868], [-0.755, 2.808, -12.887], [-4.25, 2.816, -12.575], [-3.844, 0.051, -12.541], [-0.087, 0.013, -10.761], [-1.491, 2.775, -10.749], [-3.286, 0.007, -10.56], [-4.724, 2.772, -10.608], [-1.642, 4.582, -10.104], [-6.351, 1.822, -10.076], [-3.08, 1.858, -10.056], [-4.897, 4.612, -10.013], [-1.611, 4.602, -8.117], [-6.365, 1.833, -8.102], [-3.162, 1.853, -8.094], [-4.824, 4.604, -8.069], [-3.202, 0.001, -7.483], [-4.775, 2.754, -7.468], [-1.575, 2.77, -7.462], [-0.033, 0.003, -7.45], [-3.195, 0.001, -5.516], [-4.781, 2.76, -5.508], [-0.011, 0.003, -5.498], [-1.59, 2.765, -5.505], [-4.788, 4.604, -4.878], [0.001, 1.845, -4.871], [-1.603, 4.605, -4.872], [-3.186, 1.841, -4.877], [-4.783, 4.602, -2.917], [0.0, 1.841, -2.917], [-1.594, 4.602, -2.917], [-3.188, 1.841, -2.917], [-3.188, 0.0, -2.277], [-4.783, 2.761, -2.277], [0.0, 0.0, -2.277], [-1.594, 2.761, -2.277], [-3.188, 0.0, -0.32], [-4.783, 2.761, -0.32], [0.0, 0.0, -0.32], [-1.594, 2.761, -0.32], [-4.783, 4.602, 0.32], [0.0, 1.841, 0.32], [-1.594, 4.602, 0.32], [-3.188, 1.841, 0.32], [-4.783, 4.602, 2.277], [0.0, 1.841, 2.277], [-1.594, 4.602, 2.277], [-3.188, 1.841, 2.277], [-3.188, 0.0, 2.917], [-4.783, 2.761, 2.917], [0.0, 0.0, 2.917], [-1.594, 2.761, 2.917], [-3.196, 0.001, 4.874], [-4.785, 2.758, 4.869], [-0.01, -0.001, 4.874], [-1.601, 2.761, 4.873], [-4.791, 4.599, 5.502], [-0.003, 1.844, 5.504], [-1.605, 4.601, 5.513], [-3.194, 1.841, 5.514], [-4.803, 4.591, 7.45], [-6.377, 1.844, 7.457], [-3.194, 1.837, 7.476], [-1.617, 4.595, 7.474], [-1.589, 2.746, 8.097], [-3.228, 5.512, 8.098], [-6.385, 0.004, 8.088], [-4.792, 2.764, 8.126], [-6.402, -0.01, 10.016], [-3.282, 5.482, 10.061], [-4.757, 2.743, 10.076], [-1.545, 2.715, 10.086], [-1.622, 4.603, 10.6], [-3.185, 1.798, 10.697], [-4.883, 4.566, 10.868], [-6.299, 1.78, 10.877], [-1.998, 3.106, 12.694], [-1.993, 0.394, 12.775], [-5.501, 0.368, 13.141], [-5.55, 3.122, 13.128], [-3.565, 4.488, 14.23], [-3.63, 1.75, 14.272], [-0.824, 4.507, 14.772], [-0.857, 1.746, 14.768], [-5.274, 3.125, 15.981], [-5.275, 0.359, 15.978], [-2.609, 3.122, 16.386], [-2.609, 0.358, 16.382], [-0.636, 1.733, 17.569], [-0.638, 4.504, 17.575], [-4.286, 1.742, 18.12], [-4.29, 4.503, 18.118], [-2.307, 3.121, 19.285], [-2.307, 0.358, 19.282], [-6.013, 3.118, 19.718], [-6.012, 0.359, 19.708], [-4.035, 1.736, 20.919], [-4.031, 4.5, 20.919], [-1.328, 1.735, 21.418], [-1.325, 4.502, 21.416], [-5.708, 3.118, 22.598], [-5.734, 0.356, 22.584], [-2.968, 3.12, 23.048], [-3.029, 0.36, 23.064]]}}], "notes_on_the_results": {"notes": ["the search could add or remove atoms at the chemical potentials given, as if from a reservoir, and the interface energy includes what that gained; had the two crystals been their only source, with pure elements left over, the same cells would give 2.60 J/m², or less if those elements reacted in turn"]}, "run_times": ["structure search with the learned potential PET-MAD, 2 runs (78 to 108 atoms): 458 to 622 s each on 16 vCPUs (AMD EPYC).", "r²SCAN relaxation in our DFT code, 2 runs (78 to 108 atoms): 129 to 141 s each on 16 vCPUs (AMD EPYC).", "r²SCAN single point in our DFT code (78 atoms): 283 s on 16 vCPUs (AMD EPYC).", "r²SCAN single point in our DFT code (108 atoms): 125 s on 16 vCPUs (AMD EPYC)."]}